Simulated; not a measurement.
{"material": "amorphous Sb₂₅As₅Te₄₅S₂₅", "nominal_atomic_percent": {"As": 5.0, "S": 25.0, "Sb": 25.0, "Te": 45.0}, "how_its_cells_were_made": "A learned potential (a NEP) cooled 6 melts of about 100 atoms (starting temperature 1200 K) at 0.7 K/ps, under 0.3 GPa, and another, PET-MAD, annealed them. VASP, in r²SCAN+rVV10 without spin, then relaxed each glass's atoms and volume at 0 K. The melts were cooled under a load, which was chosen to bring six trial glasses near their measured densities. So fast a quench leaves more disorder than a real glass has, and the composition may really crystallise or unmix.", "cell": "Number 6 of 6. One cell's values scatter about the glass's.", "atoms_in_the_cell": {"As": 5, "S": 25, "Sb": 25, "Te": 45}, "structure": {"method": "A learned potential's quench, last relaxed in r²SCAN+rVV10 by our DFT code.", "cubic_cell_side_angstrom": 14.682, "positions_angstrom": {"As": [[14.18, 6.5, 13.6], [1.0, 3.89, 3.62], [4.77, 10.14, 2.21], [14.01, 9.48, 8.56], [13.96, 1.89, 1.41]], "S": [[0.59, 3.3, 7.06], [5.09, 12.56, 12.9], [12.9, 13.37, 3.26], [8.99, 4.86, 13.05], [3.84, 8.28, 2.99], [14.65, 7.15, 11.47], [8.48, 8.23, 14.64], [1.86, 13.03, 11.46], [1.95, 0.39, 8.41], [1.16, 3.15, 1.45], [12.38, 4.28, 11.68], [4.11, 3.12, 7.65], [9.42, 14.43, 10.04], [12.45, 10.06, 7.07], [4.54, 8.76, 8.31], [13.08, 10.55, 10.32], [3.35, 5.73, 10.11], [1.26, 14.31, 2.09], [14.52, 5.85, 3.29], [5.01, 9.28, 0.14], [7.17, 11.43, 10.39], [10.57, 0.81, 13.23], [13.95, 2.51, 4.1], [9.91, 8.94, 9.59], [2.16, 11.52, 0.07]], "Sb": [[8.81, 13.97, 12.38], [3.21, 13.74, 14.04], [10.78, 11.27, 9.7], [11.17, 2.51, 10.46], [2.54, 7.99, 9.38], [2.11, 2.78, 9.08], [7.57, 13.37, 8.68], [3.78, 8.77, 5.57], [0.66, 1.02, 6.25], [0.83, 11.15, 12.66], [14.15, 5.1, 10.17], [4.57, 0.33, 7.2], [7.05, 10.04, 13.66], [3.05, 13.41, 3.53], [9.32, 2.23, 0.21], [12.9, 8.61, 5.08], [7.16, 13.36, 4.68], [9.25, 7.25, 12.49], [6.54, 4.46, 12.97], [14.57, 12.3, 1.59], [11.53, 11.42, 3.77], [7.48, 9.29, 9.17], [4.08, 11.98, 10.7], [5.07, 5.34, 8.38], [12.27, 4.66, 3.53]], "Te": [[7.27, 0.98, 6.37], [12.32, 6.65, 8.65], [8.23, 4.48, 2.71], [1.4, 11.2, 7.83], [11.03, 0.49, 6.62], [0.19, 12.32, 5.65], [6.92, 3.64, 9.95], [9.76, 12.4, 5.84], [12.29, 3.86, 0.78], [3.64, 2.25, 11.87], [5.25, 12.19, 6.43], [5.45, 0.05, 10.0], [11.92, 3.14, 7.64], [3.13, 5.83, 13.76], [13.82, 6.25, 6.34], [10.02, 2.46, 4.06], [7.27, 10.03, 3.31], [6.73, 1.74, 13.75], [13.55, 9.33, 1.54], [6.22, 6.01, 0.92], [5.07, 14.04, 1.62], [10.49, 11.01, 1.17], [10.58, 6.89, 2.56], [12.25, 8.24, 13.99], [3.32, 5.97, 5.75], [1.33, 7.7, 0.37], [9.42, 4.13, 6.87], [8.82, 5.52, 9.2], [10.15, 7.94, 5.08], [1.49, 3.76, 12.71], [12.84, 13.78, 8.25], [10.42, 11.54, 12.5], [3.1, 1.35, 4.65], [6.61, 7.69, 11.42], [4.2, 4.15, 1.37], [13.43, 0.76, 10.46], [6.01, 5.44, 4.81], [13.35, 13.26, 13.73], [0.03, 1.06, 13.58], [9.28, 0.34, 2.35], [7.93, 12.16, 0.97], [5.92, 2.87, 3.41], [3.17, 9.32, 11.83], [1.14, 10.48, 3.76], [6.63, 8.48, 5.58]]}}, "density": {"method": "The volume that VASP's r²SCAN+rVV10 gave after the learned potential's quench.", "known_error": "It was about 4% under the measured density in 32 chalcogenide glasses and films.", "g_per_cm3": 5.23}, "thermal_conductivity": {"method": "Calculated by the harmonic theory of Allen and Feldman, in r²SCAN+rVV10 without spin, by our plane-wave PAW DFT code. That relaxed the cell's atoms again at its volume, to 0.003 eV/Å, and found its force constants by perturbation theory, at 300 eV and Γ. They were interpolated to 4×4×4 wavevectors. The long-ranged forces of the Born charges are left out in this cell, where the filled and empty levels at that k-point, which may be a defect's, lie within 0.5 eV, and the levels there are smeared by 0.05 eV. A mode's diffusivity sums its couplings to the others by the heat flux, and we gave that sum's delta function a Gaussian's standard deviation of 0.33 meV, which is four spacings of the lower half of the modes. The modes have Bose–Einstein statistics, and the structure is frozen at every temperature. Anharmonicity, the long free paths of sound waves, any electrons' heat and a film's interfaces are left out.", "known_error": "It usually reads low, and it failed its check on changes. For about 35 chalcogenide glasses and films at room temperature, it gave a median of about 0.75 of the measured value, and 0.6 to 1.15 for eight in ten. Most bulk selenides read about 0.7, as did Ge₂Sb₂Te₅, the best-measured film, while one laboratory's films and two Te-rich glasses mostly read high. It followed the changes among bulk Ge–Ga–Se glasses, but among like tellurides it did worse than assuming none. Other temperatures are unchecked, and many such glasses soften or crystallise below 600 K.", "at_300_k_w_per_m_k": 0.153, "along_x_y_and_z_at_300_k_w_per_m_k": [0.14, 0.148, 0.172], "by_temperature_w_per_m_k": {"100 K": 0.142, "150 K": 0.148, "200 K": 0.151, "250 K": 0.152, "300 K": 0.153, "400 K": 0.154, "500 K": 0.154, "600 K": 0.155}}, "run_times": ["r²SCAN+rVV10 relaxation, perturbation theory and Allen–Feldman sums in our DFT code (100 atoms): 944 s on 16 vCPUs (AMD EPYC)."]}